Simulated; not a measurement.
{"series": "Metals at charge +1 in phosphosilicate glass with one P to eight Si", "what_changes": "the metal", "about": "These values are gathered from the members' own records, and the series may have further members that aren't given here. A pair of members is compared in the methods that have both. The methods disagree on it if two put it in opposite orders, each by more than any stated margin, and it's otherwise too close to tell if one is within that margin. Signs are counted likewise. A percentage is null where the mean size is within the margin. Agreement between methods doesn't show that they're right.", "quantities": [{"quantity": "the barrier to moving 10 Å from the lowest site, in eV", "methods_and_checks": ["Plane-wave PAW DFT, at Γ, as means over one to four periodic amorphous cells. The cells were quenched by a learned potential, or built by bond switching with an assumed chemistry and annealed by one, and then relaxed by DFT. r²SCAN found the structures. The other methods are single points at its lowest sites and its one or two highest tops, and may themselves prefer others. DD-PBE0 is PBE0 with 1/ε∞ of exact exchange. The guest is one added atom, and a charge is the whole cell's. The barriers missed their check, as singly charged ions' barriers in SiO₂ and As₂Se₃ were about a quarter too low, and most other films and charges are unchecked. Cells scatter by about 20%, and barriers over 2.8 eV are usually too high, as lower chains are missed."], "members": [{"member": "Li", "r²SCAN": 0.86, "r²SCAN+rVV10": 0.84, "PBEsol": 0.79, "HSE06": 0.89, "DD-PBE0": 0.92}, {"member": "Na", "note": "r²SCAN's cells give 0.88, 0.91 and 0.96.", "r²SCAN+rVV10": 0.92, "PBEsol": 0.87, "HSE06": 0.92}, {"member": "Al", "note": "Some have doubts on their state or path.", "r²SCAN": 4.68, "r²SCAN+rVV10": 4.63, "HSE06": 4.77, "DD-PBE0": 5.04}, {"member": "K", "r²SCAN": 1.04, "HSE06": 1.1, "DD-PBE0": 1.11}, {"member": "Sc", "note": "Some have doubts on their state or path.", "r²SCAN": 4.26, "r²SCAN+rVV10": 4.23, "PBEsol": 3.93, "HSE06": 4.47, "DD-PBE0": 4.78}, {"member": "Ti", "note": "Some have doubts on their state or path.", "r²SCAN": 2.49, "r²SCAN+rVV10": 2.49, "PBEsol": 2.32, "HSE06": 2.6, "DD-PBE0": 2.87}, {"member": "V", "note": "r²SCAN's cells give 2.10, 2.20 and 2.72. Some have doubts on their state or path.", "r²SCAN": 2.34, "r²SCAN+rVV10": 2.33, "PBEsol": 2.14, "HSE06": 2.4, "DD-PBE0": 2.59}, {"member": "Cr", "HSE06": 1.08, "DD-PBE0": 1.1}, {"member": "Co", "r²SCAN+rVV10": 1.05, "HSE06": 1.08}, {"member": "Ni", "r²SCAN": 1.19, "r²SCAN+rVV10": 1.19, "DD-PBE0": 1.14}, {"member": "Cu", "HSE06": 1.04, "DD-PBE0": 1.04}, {"member": "Ga", "r²SCAN+rVV10": 1.14, "PBEsol": 0.98, "HSE06": 1.04, "DD-PBE0": 1.11}, {"member": "Rb", "r²SCAN": 1.34, "r²SCAN+rVV10": 1.34, "DD-PBE0": 1.31}, {"member": "Y", "note": "Some have doubts on their state or path.", "r²SCAN": 4.82, "r²SCAN+rVV10": 4.78, "PBEsol": 4.38, "HSE06": 4.94, "DD-PBE0": 5.2}, {"member": "Mo", "note": "r²SCAN's cells give 2.53, 1.44 and 2.56. Some have doubts on their state or path.", "r²SCAN": 2.18, "r²SCAN+rVV10": 2.19, "PBEsol": 2.22, "HSE06": 2.07, "DD-PBE0": 1.92}, {"member": "Ru", "r²SCAN": 1.05, "PBEsol": 0.97, "DD-PBE0": 1.08}, {"member": "Rh", "note": "Some have doubts on their state or path.", "PBEsol": 1.11}, {"member": "Ag", "r²SCAN": 1.11, "HSE06": 1.05, "DD-PBE0": 1.1}, {"member": "Cs", "r²SCAN": 2.08, "r²SCAN+rVV10": 2.05, "PBEsol": 1.81, "HSE06": 2.09, "DD-PBE0": 2.08}, {"member": "La", "note": "Some have doubts on their state or path.", "r²SCAN": 2.99, "r²SCAN+rVV10": 2.95, "PBEsol": 2.73, "HSE06": 3.07, "DD-PBE0": 3.3}, {"member": "Au", "r²SCAN": 1.34, "r²SCAN+rVV10": 1.34, "DD-PBE0": 1.34}, {"member": "Tl", "r²SCAN": 1.31, "r²SCAN+rVV10": 1.31, "PBEsol": 1.18, "HSE06": 1.3, "DD-PBE0": 1.3}, {"member": "Bi", "r²SCAN": 1.5, "r²SCAN+rVV10": 1.5, "PBEsol": 1.37, "HSE06": 1.52, "DD-PBE0": 1.58}]}]}